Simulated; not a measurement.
{"formula": "MnNiSb", "space_group": "F-43m", "property": "relaxed structure and ground state", "method": {"name": "PBE", "program": "VASP 6.6.1", "in_general": "The crystal is relaxed with density functional theory in VASP, a plane-wave PAW code, using PBE, a GGA functional, with spin. DFT starts from a learned potential's guess (PET-MAD or PET-OMat) where that lies near the starting structure, and from the starting structure too where the guess goes far. A few collinear magnetic orders are tried wherever a moment survives, and the relaxation keeps the starting symmetry unless such an order lowers it. All this is at 0 K, for perfectly ordered crystals, without zero-point energy, spin–orbit coupling, a Hubbard U or long-range dispersion forces. VASP gives the energies, forces and stresses, and our own optimiser moves the atoms and the cell, with the stress corrected for the finite cutoff."}, "structure": {"cell": {"a": 5.912}, "sites": [["Mn", "4a", 0, 0, 0], ["Ni", "4c", 0.25, 0.25, 0.25], ["Sb", "4b", 0.5, 0.5, 0.5]], "relaxed_in": "PBE", "starting_structure": "a measured one from the Crystallography Open Database", "before_relaxation": {"space_group": "F-43m", "cell": {"a": 5.927}, "sites": [["Mn", "4a", 0, 0, 0], ["Ni", "4c", 0.25, 0.25, 0.25], ["Sb", "4b", 0.5, 0.5, 0.5]]}}, "values": {"volume_Å3_per_atom": 17.22, "density_g_per_cm3": 7.56, "formation_energy_eV_per_atom": -0.177, "band_gap_eV": 0.0, "magnetic_order": "ferromagnetic", "net_spin_moment_μB_per_formula_unit": 4.0, "largest_atomic_spin_moment_μB": 3.62}, "measured": ["Measured at an unlisted temperature: a = 5.927 Å (Otto et al., Journal of Physics: Condensed Matter 1, 2341, 1989; COD 1538915). The relaxed volume is 0.8% smaller."], "notes_on_the_results": {"notes": ["Relaxed MnNiSb: space group F-43m, 3 atoms in the primitive cell, 17.22 Å³ per atom, 7.56 g/cm³", "Neighbours: Mn has 4 Ni at 2.56 Å and 6 Sb at 2.96 Å. Ni has 4 Mn at 2.56 Å and 4 Sb at 2.56 Å. Sb has 4 Ni at 2.56 Å and 6 Mn at 2.96 Å.", "Formation energy: −0.177 eV per atom, from α-Mn (space group I-43m, taken as ferrimagnetic, unlike the real metal), ferromagnetic fcc Ni (space group Fm-3m) and rhombohedral Sb (space group R-3m).", "Magnetism: ferromagnetic, with a net moment of 4.00 μB per formula unit (μ₀M = 0.902 T). The moments within atomic spheres, whose radii are about 0.4 of each atom's shortest bond and so grow with it, are Mn 3.62, Ni 0.28, Sb −0.04 μB.", "This is the lowest state found from five collinear starts. On the structure relaxed from parallel spins, rougher runs with fewer k-points give the states these energies in meV per Mn, by the share of Mn–Mn pairs that are opposed: parallel, 0; 1/4 at 4.18 Å and half at 5.91 Å, +92; 2/3 at 4.18 Å and none at 5.91 Å, +167; 2/3 at 4.18 Å and 1/3 at 5.91 Å, +205. With each relaxed and with the full k-points, the best other state of short period lies 173 meV per Mn higher. An order that turns over less often, as with two layers up and two down, or unevenly, as with one spin in four, lies closer to parallel spins, at +92 meV per Mn in the rougher runs, but isn't counted as the best other state. The list leaves out further states, from +220 up.", "Band gap (PBE): none, so it is a metal. The density of states at the Fermi level, averaged over about 0.1 eV, is 0.25 per eV per atom. Its spin polarisation is 100%, in favour of the majority spin. It is a half-metal: the minority spin has a gap of 0.51 eV, with the Fermi level 0.18 eV above the gap's lower edge."]}, "run_times": {"this_calculation": ["VASP, PBE single point, 8 runs (spin-polarised): from 17 s (3 atoms, 5×5×5 k-mesh, light settings) to 3.5 min (12 atoms, 128 k-points, light settings) on 16 vCPUs, summing to 10 min.", "The learned potential PET-OMat, finite-difference Hessian to precondition DFT's relaxation, 3 runs: from 10 s (3 atoms) to 16 s (6 atoms) on 4 vCPUs (Intel Xeon), summing to 38 s.", "VASP, PBE relaxation, 3 runs (spin-polarised): from 41 s (3 atoms, 7×7×7 k-mesh, 2 steps) to 2.0 min (6 atoms, 245 k-points, 3 steps) on 16 vCPUs, summing to 3.9 min.", "VASP, PBE single point with band energies (3 atoms, 13×13×13 k-mesh, bands at 117 k-points, spin-polarised): 94 s on 16 vCPUs (AMD EPYC).", "Together these used 4.2 vCPU-hours."]}}